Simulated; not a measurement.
{"formula": "Sc4PtC2", "space_group": "Cmcm", "property": "magnetic moments under pressure", "method": {"name": "r²SCAN, from cells of slightly less and more volume with the shape and atoms relaxed, at 0 K", "program": "dft", "known_error": "In our tests of r²SCAN on three strongly magnetic metals, the net moment's fall with pressure was within 12% of the measured one in two of them, but three times too small in YFe₂, and in 29 crystals whose d ln m/d ln V was 1 or more, another meta-GGA found no magnetic order in half, and typically differed by a factor of two in the rest."}, "notes": ["The values leave out spin–orbit coupling."], "caution": "The crystal's structure or ground state is in some doubt; see the notes after the results.", "values": {"log_moment_slope_with_log_volume": 0.34, "hydrostatic_bulk_modulus_GPa": 126}, "structure": {"cell": {"a": 3.419, "b": 11.176, "c": 11.826}, "sites": [["Sc", "4a", 0, 0, 0], ["Sc", "4c", 0, 0.433, 0.25], ["Sc", "8f", 0, 0.2644, 0.604], ["Pt", "4c", 0, 0.1153, 0.25], ["C", "8f", 0, 0.366, 0.0633]], "relaxed_in": "r²SCAN", "starting_structure": "a calculated one from the Alexandria database"}, "ground_state": {"method": "r²SCAN", "program": "dft", "energy_above_hull_meV_per_atom": 69, "magnetic_order": "ferromagnetic", "kind_of_order_is_decided_in_this_method": false}, "notes_on_the_results": {"notes": ["With 2% less and more volume (steps of 0.02 in ln V), and the shape and atoms relaxed, in the same magnetic order, the pressure changes by +2.63 and −2.43 GPa, which is a bulk modulus of 126 GPa. Each 1% of volume changes a by 0.31%, b by 0.33% and c by 0.36%.", "The integral of the spin density's size, which is 0.22 μB per atom, changes by −0.70% when squeezed and by +0.66% when stretched, so d ln m/d ln V is 0.34. The net moment changes by −0.009 and +0.008 μB per formula unit.", "The remaining notes are on the crystal's structure and ground state.", "The magnetic order is undecided, since the lowest states are too close to rank with confidence. DFT often gives a metal weak moments that the real one lacks, so this one's may not be real."]}, "run_times": {"this_property": ["r²SCAN relaxation in a fixed cell, 6 runs (14 atoms, 450 k-points, spin-polarised): from 20 s (1 step) to 2.1 min (4 steps) on 16 vCPUs, summing to 7.0 min."]}}